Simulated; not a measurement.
{"formula": "Pd8CuSi2", "space_group": "C2/m", "property": "Bader charges", "method": {"name": "r²SCAN, with Bader's analysis of the density", "program": "our DFT code", "known_error": "In our tests on over 100 crystals, our DFT code's and VASP's mean charges of an element differed by 0.01 e in the median, and by about 0.3 e at most, in perchlorates, where our DFT code's match a calculation with all the electrons."}, "notes": ["Sites are numbered by element in the order of the structure's list, and are given only where an element's atoms differ by 0.05 e or more.", "A Bader charge is not an oxidation state: in a salt it's usually smaller, and in an alloy it also counts how the atoms share the space.", "Our own script averages the atoms' charges, and gives any maximum of the density on a bond between two like atoms of a non-metal or metalloid to those atoms.", "Electrons between the atoms, as in an electride, count as an atom's unless the density has a maximum there."], "structure": {"cell": {"a": 14.434, "b": 3.944, "c": 5.941, "beta": 110.08}, "sites": [["Pd", "4i", 0.0951, 0, 0.4707], ["Pd", "4i", 0.1748, 0, 0.9623], ["Pd", "4i", 0.3035, 0, 0.6914], ["Pd", "4i", 0.4683, 0, 0.2361], ["Cu", "2a", 0, 0, 0], ["Si", "4i", 0.3182, 0, 0.3072]], "relaxed_in": "r²SCAN", "starting_structure": "a calculated one from the Alexandria database"}, "values": {"mean_charges_e": {"Pd": -0.3, "Cu": 0.2, "Si": 1.1}, "charges_of_unlike_sites_e": {"Pd1": -0.27, "Pd2": -0.36, "Pd3": -0.25, "Pd4": -0.31}, "mean_basin_volumes_Å3": {"Pd": 16.0, "Cu": 12.0, "Si": 9.3}}, "ground_state": {"method": "r²SCAN", "program": "our DFT code", "energy_above_hull_meV_per_atom": 43, "magnetic_order": "none"}, "run_times": {"this_property": ["Our DFT code, r²SCAN single point with Bader charges (11 atoms, 588 k-points): 25 s on 16 vCPUs (AMD EPYC)."]}}